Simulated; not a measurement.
{"formula": "Cs4PbBr6", "space_group": "R-3c", "property": "the band gap in LAK, TASK, mTASK or HLE17, semilocal stand-ins for a hybrid", "method": {"name": "a meta-GGA made for gaps, starting from the crystal as relaxed in r²SCAN+rVV10", "program": "VASP 6.6.1", "settings": {"functional": "HLE17"}, "run_in": "HLE17", "in_general": "Each meta-GGA is self-consistent on the ground state's structure and magnetic order, without spin–orbit coupling. In our tests against measured gaps, mean errors for s–p semiconductors and wide-gap insulators were: TASK +0.1 and −0.5 eV, mTASK +0.4 and +0.5, LAK −0.2 and −2.4, HLE17 −0.3 and −1.7, and r²SCAN −0.6 and −2.5. All were low for oxides with empty d shells, and TASK averaged −0.7 in oxides and fluorides. VASP gives the levels, and our own scripts find the band edges. Any check in GPAW calls Libxc through a wrapper of our own for LAK and HLE17, and makes some of its PAW files afresh.", "caveats": ["HLE17's authors scaled its exchange and correlation empirically, partly to match semiconductors' measured band gaps, and this crystal may have been among those used."]}, "values": {"band_gap_in_HLE17_in_eV": 4.64, "excess_of_the_least_direct_gap_over_the_band_gap_in_HLE17_in_eV": 0}, "structure": {"cell": {"a": 13.597, "c": 17.244}, "sites": [["Cs", "6a", 0, 0, 0.25], ["Cs", "18e", 0.3769, 0, 0.25], ["Pb", "6b", 0, 0, 0], ["Br", "36f", 0.0297, 0.1948, 0.398]], "relaxed_in": "r²SCAN+rVV10", "starting_structure": "a measured one from the Crystallography Open Database"}, "notes_on_the_results": {"notes": ["Band gap in HLE17, by VASP, on the structure that r²SCAN+rVV10 gave: 4.64 eV, direct, at Γ.", "Band gap in r²SCAN+rVV10 itself, by our DFT code in the ground state: 4.20 eV, direct, at Γ."]}, "run_times": {"this_calculation": ["VASP, HLE17 ground state and band-edge search (22 atoms, 3×3×3 k-mesh): 9.2 min on 16 vCPUs (Intel Xeon)."]}}